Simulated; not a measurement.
{"formula": "CaScRh4", "space_group": "F-43m", "property": "Bader charges", "method": {"name": "r²SCAN, with Bader's analysis of the density", "program": "our DFT code", "known_error": "In our tests on over 100 crystals, our DFT code's and VASP's mean charges of an element differed by 0.01 e in the median, and by about 0.3 e at most, in perchlorates, where our DFT code's match a calculation with all the electrons."}, "notes": ["A Bader charge is not an oxidation state: in a salt it's usually smaller, and in an alloy it also counts how the atoms share the space.", "Our own script averages the atoms' charges, and gives any maximum of the density on a bond between two like atoms of a non-metal or metalloid to those atoms.", "Electrons between the atoms, as in an electride, count as an atom's unless the density has a maximum there."], "structure": {"cell": {"a": 7.392}, "sites": [["Ca", "4a", 0, 0, 0], ["Sc", "4c", 0.25, 0.25, 0.25], ["Rh", "16e", 0.6248, 0.6248, 0.6248]], "relaxed_in": "r²SCAN", "starting_structure": "a calculated one from the Alexandria database"}, "values": {"mean_charges_e": {"Ca": 1.32, "Sc": 1.63, "Rh": -0.74}, "mean_basin_volumes_Å3": {"Ca": 12.1, "Sc": 11.6, "Rh": 19.3}}, "ground_state": {"method": "r²SCAN", "program": "our DFT code", "energy_above_hull_meV_per_atom": 40, "magnetic_order": "none"}, "run_times": {"this_property": ["Our DFT code, r²SCAN single point with Bader charges (6 atoms, 1,024 k-points): 12 s on 4 vCPUs (AMD EPYC)."]}}